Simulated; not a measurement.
{"formula": "AlP", "space_group": "F-43m", "property": "optical phonons", "units": {"highest phonon at Γ with LO–TO splitting": "cm⁻¹", "LO phonon at Γ": "cm⁻¹", "highest phonon at Γ without LO–TO splitting": "cm⁻¹", "TO phonon at Γ": "cm⁻¹"}, "notes": ["The starting structure is a measured one from the Crystallography Open Database, with 2 atoms in the primitive cell.", "A method without structure_from relaxed the crystal itself. Its time sums all of its runs on this crystal, with any search of magnetic orders. A method with structure_from starts from that ground state, whose runs its time leaves out, and so does one with relaxed_again_from, which then relaxes the crystal by its own method. Runs on elements and free atoms, which many crystals share, are mostly left out too. Machines differ, so like runs' times can differ severalfold. K-points are counted before symmetry."], "caution": "Some of these results are doubtful; see the notes after them.", "calculated": {"learned potentials": [{"method": "PET-MAD, harmonic, on a structure that the potential relaxed and DFT didn't", "program": "the learned potential PET-MAD", "relaxed_again_from": "r²SCAN", "calculation": "harmonic phonons in a learned potential", "values": {"highest phonon at Γ without LO–TO splitting": 433, "TO phonon at Γ": 433}, "vCPU_hours": 0.024, "longest_run": "phonopy, phonon spectrum and thermal properties from given force constants (2 atoms): 1 s on 4 vCPUs (AMD EPYC)"}, {"method": "PET-OMAD, harmonic, on a structure that the potential relaxed and DFT didn't", "program": "the learned potential PET-OMAD", "relaxed_again_from": "r²SCAN", "calculation": "harmonic phonons in a learned potential", "values": {"highest phonon at Γ without LO–TO splitting": 431, "TO phonon at Γ": 431}, "vCPU_hours": 0.02, "longest_run": "phonopy, phonon spectrum and thermal properties from given force constants (2 atoms): 2 s on 4 vCPUs (AMD EPYC)"}, {"method": "PET-OMat, harmonic, on a structure that the potential relaxed and DFT didn't", "program": "the learned potential PET-OMat", "relaxed_again_from": "r²SCAN", "calculation": "harmonic phonons in a learned potential", "values": {"highest phonon at Γ without LO–TO splitting": 427, "TO phonon at Γ": 427}, "vCPU_hours": 0.016, "longest_run": "phonopy, phonon spectrum and thermal properties from given force constants (2 atoms): 1 s on 4 vCPUs (AMD EPYC)"}], "the local density approximation": [{"method": "LDA", "program": "our DFT code", "structure_from": "LDA", "calculation": "the dielectric response", "values": {"highest phonon at Γ with LO–TO splitting": 494, "LO phonon at Γ": 494}, "vCPU_hours": 0.0044, "longest_run": "Our DFT code, LDA DFPT Γ-point phonons, permittivity and Born charges with their ground state (2 atoms, 6×6×6 k-mesh, 6×6×6 k-mesh for the field's response in a reduced basis): 4 s on 4 vCPUs (Intel Xeon)"}, {"method": "LDA", "program": "our DFT code", "structure_from": "LDA", "calculation": "lattice dynamics at Γ", "values": {"highest phonon at Γ without LO–TO splitting": 440, "TO phonon at Γ": 440}, "vCPU_hours": 0.0033, "longest_run": "Our DFT code, LDA DFPT Γ-point phonons with their ground state (2 atoms, 6×6×6 k-mesh): 3 s on 4 vCPUs (Intel Xeon)"}], "GGAs": [{"method": "AM05", "program": "VASP 6.6.1", "structure_from": "AM05", "calculation": "lattice dynamics at Γ", "values": {"highest phonon at Γ without LO–TO splitting": 433, "TO phonon at Γ": 433}}, {"method": "BLYP", "program": "our DFT code", "structure_from": "BLYP", "calculation": "the dielectric response", "values": {"highest phonon at Γ with LO–TO splitting": 472, "LO phonon at Γ": 472}, "vCPU_hours": 0.0067, "longest_run": "Our DFT code, BLYP DFPT Γ-point phonons, permittivity and Born charges with their ground state (2 atoms, 7×7×7 k-mesh, 8×8×8 k-mesh for the field's response in a reduced basis): 6 s on 4 vCPUs (Intel Xeon)"}, {"method": "BLYP", "program": "our DFT code", "structure_from": "BLYP", "calculation": "lattice dynamics at Γ", "values": {"highest phonon at Γ without LO–TO splitting": 413, "TO phonon at Γ": 413}, "vCPU_hours": 0.0022, "longest_run": "Our DFT code, BLYP DFPT Γ-point phonons with their ground state (2 atoms, 7×7×7 k-mesh): 2 s on 4 vCPUs (Intel Xeon)"}, {"method": "PBE", "program": "our DFT code", "structure_from": "PBE", "calculation": "the dielectric response", "values": {"highest phonon at Γ with LO–TO splitting": 482, "LO phonon at Γ": 482}, "vCPU_hours": 0.0044, "longest_run": "Our DFT code, PBE DFPT Γ-point phonons, permittivity and Born charges with their ground state (2 atoms, 6×6×6 k-mesh, 6×6×6 k-mesh for the field's response in a reduced basis): 4 s on 4 vCPUs (Intel Xeon)"}, {"method": "PBE", "program": "our DFT code", "structure_from": "PBE", "calculation": "lattice dynamics at Γ", "values": {"highest phonon at Γ without LO–TO splitting": 427, "TO phonon at Γ": 427}, "vCPU_hours": 0.0011, "longest_run": "Our DFT code, PBE DFPT Γ-point phonons with their ground state (2 atoms, 6×6×6 k-mesh): 1 s on 4 vCPUs (Intel Xeon)"}, {"method": "PBEsol", "program": "our DFT code", "structure_from": "PBEsol", "calculation": "the dielectric response", "values": {"highest phonon at Γ with LO–TO splitting": 488, "LO phonon at Γ": 488}, "vCPU_hours": 0.0044, "longest_run": "Our DFT code, PBEsol DFPT Γ-point phonons, permittivity and Born charges with their ground state (2 atoms, 6×6×6 k-mesh, 6×6×6 k-mesh for the field's response in a reduced basis): 4 s on 4 vCPUs (Intel Xeon)"}, {"method": "PBEsol", "program": "our DFT code", "structure_from": "PBEsol", "calculation": "lattice dynamics at Γ", "values": {"highest phonon at Γ without LO–TO splitting": 434, "TO phonon at Γ": 434}, "vCPU_hours": 0.0022, "longest_run": "Our DFT code, PBEsol DFPT Γ-point phonons with their ground state (2 atoms, 6×6×6 k-mesh): 2 s on 4 vCPUs (Intel Xeon)"}, {"method": "revPBE", "program": "our DFT code", "structure_from": "revPBE", "calculation": "the dielectric response", "values": {"highest phonon at Γ with LO–TO splitting": 479, "LO phonon at Γ": 479}, "vCPU_hours": 0.0067, "longest_run": "Our DFT code, revPBE DFPT Γ-point phonons, permittivity and Born charges with their ground state (2 atoms, 6×6×6 k-mesh, 6×6×6 k-mesh for the field's response in a reduced basis): 6 s on 4 vCPUs (Intel Xeon)"}, {"method": "revPBE", "program": "our DFT code", "structure_from": "revPBE", "calculation": "lattice dynamics at Γ", "values": {"highest phonon at Γ without LO–TO splitting": 422, "TO phonon at Γ": 422}, "vCPU_hours": 0.0011, "longest_run": "Our DFT code, revPBE DFPT Γ-point phonons with their ground state (2 atoms, 6×6×6 k-mesh): 1 s on 4 vCPUs (Intel Xeon)"}, {"method": "RPBE", "program": "our DFT code", "structure_from": "RPBE", "calculation": "the dielectric response", "values": {"highest phonon at Γ with LO–TO splitting": 477, "LO phonon at Γ": 477}, "vCPU_hours": 0.014, "longest_run": "Our DFT code, RPBE DFPT Γ-point phonons, permittivity and Born charges with their ground state (2 atoms, 6×6×6 k-mesh, 6×6×6 k-mesh for the field's response in a reduced basis): 13 s on 4 vCPUs (Intel Xeon)"}, {"method": "RPBE", "program": "our DFT code", "structure_from": "RPBE", "calculation": "lattice dynamics at Γ", "values": {"highest phonon at Γ without LO–TO splitting": 420, "TO phonon at Γ": 420}, "vCPU_hours": 0.0022, "longest_run": "Our DFT code, RPBE DFPT Γ-point phonons with their ground state (2 atoms, 6×6×6 k-mesh): 2 s on 4 vCPUs (Intel Xeon)"}], "GGAs with dispersion forces": [{"method": "BEEF-vdW", "program": "VASP 6.6.1", "structure_from": "BEEF-vdW", "calculation": "lattice dynamics at Γ", "values": {"highest phonon at Γ without LO–TO splitting": 430, "TO phonon at Γ": 430}}, {"method": "optB86b-vdW", "program": "VASP 6.6.1", "structure_from": "optB86b-vdW", "calculation": "lattice dynamics at Γ", "values": {"highest phonon at Γ without LO–TO splitting": 432, "TO phonon at Γ": 432}}, {"method": "optB88-vdW", "program": "VASP 6.6.1", "structure_from": "optB88-vdW", "calculation": "lattice dynamics at Γ", "values": {"highest phonon at Γ without LO–TO splitting": 429, "TO phonon at Γ": 429}}, {"method": "PBE+D3", "program": "our DFT code", "structure_from": "PBE+D3", "calculation": "the dielectric response", "values": {"highest phonon at Γ with LO–TO splitting": 497, "LO phonon at Γ": 497}, "vCPU_hours": 0.0033, "longest_run": "Our DFT code, PBE+D3 DFPT Γ-point phonons, permittivity and Born charges with their ground state (2 atoms, 6×6×6 k-mesh, 6×6×6 k-mesh for the field's response in a reduced basis): 3 s on 4 vCPUs (Intel Xeon)"}, {"method": "PBE+D3", "program": "our DFT code", "structure_from": "PBE+D3", "calculation": "lattice dynamics at Γ", "values": {"highest phonon at Γ without LO–TO splitting": 442, "TO phonon at Γ": 442}, "vCPU_hours": 0.0011, "longest_run": "Our DFT code, PBE+D3 DFPT Γ-point phonons with their ground state (2 atoms, 6×6×6 k-mesh): 1 s on 4 vCPUs (Intel Xeon)"}, {"method": "rev-vdW-DF2", "program": "VASP 6.6.1", "structure_from": "rev-vdW-DF2", "calculation": "lattice dynamics at Γ", "values": {"highest phonon at Γ without LO–TO splitting": 431, "TO phonon at Γ": 431}}, {"method": "revPBE+D3", "program": "our DFT code", "structure_from": "revPBE+D3", "calculation": "the dielectric response", "values": {"highest phonon at Γ with LO–TO splitting": 508, "LO phonon at Γ": 508}, "vCPU_hours": 0.0056, "longest_run": "Our DFT code, revPBE+D3 DFPT Γ-point phonons, permittivity and Born charges with their ground state (2 atoms, 6×6×6 k-mesh, 6×6×6 k-mesh for the field's response in a reduced basis): 5 s on 4 vCPUs (Intel Xeon)"}, {"method": "revPBE+D3", "program": "our DFT code", "structure_from": "revPBE+D3", "calculation": "lattice dynamics at Γ", "values": {"highest phonon at Γ without LO–TO splitting": 453, "TO phonon at Γ": 453}, "vCPU_hours": 0.0044, "longest_run": "Our DFT code, revPBE+D3 DFPT Γ-point phonons with their ground state (2 atoms, 6×6×6 k-mesh): 4 s on 4 vCPUs (Intel Xeon)"}, {"method": "rVV10", "program": "VASP 6.6.1", "structure_from": "rVV10", "calculation": "lattice dynamics at Γ", "values": {"highest phonon at Γ without LO–TO splitting": 423, "TO phonon at Γ": 423}}, {"method": "vdW-DF-cx", "program": "VASP 6.6.1", "structure_from": "vdW-DF-cx", "calculation": "lattice dynamics at Γ", "values": {"highest phonon at Γ without LO–TO splitting": 434, "TO phonon at Γ": 434}}, {"method": "vdW-DF2", "program": "VASP 6.6.1", "structure_from": "vdW-DF2", "calculation": "lattice dynamics at Γ", "values": {"highest phonon at Γ without LO–TO splitting": 414, "TO phonon at Γ": 414}}, {"method": "vdW-DF3-opt2", "program": "VASP 6.6.1", "structure_from": "vdW-DF3-opt2", "calculation": "lattice dynamics at Γ", "values": {"highest phonon at Γ without LO–TO splitting": 432, "TO phonon at Γ": 432}}], "meta-GGAs": [{"method": "LAK", "program": "VASP 6.6.1", "structure_from": "LAK", "calculation": "lattice dynamics at Γ", "values": {"highest phonon at Γ without LO–TO splitting": 446, "TO phonon at Γ": 446}}, {"method": "MS2", "program": "VASP 6.6.1", "structure_from": "MS2", "calculation": "lattice dynamics at Γ", "values": {"highest phonon at Γ without LO–TO splitting": 452, "TO phonon at Γ": 452}}, {"method": "OFR2", "program": "VASP 6.6.1", "structure_from": "OFR2", "calculation": "lattice dynamics at Γ", "values": {"highest phonon at Γ without LO–TO splitting": 435, "TO phonon at Γ": 435}}, {"method": "revTPSS", "program": "VASP 6.6.1", "structure_from": "revTPSS", "calculation": "lattice dynamics at Γ", "values": {"highest phonon at Γ without LO–TO splitting": 431, "TO phonon at Γ": 431}}, {"method": "r²SCAN", "program": "our DFT code", "structure_from": "r²SCAN", "calculation": "the dielectric response", "values": {"highest phonon at Γ with LO–TO splitting": 500, "LO phonon at Γ": 500}, "vCPU_hours": 0.02, "longest_run": "Our DFT code, r²SCAN DFPT Γ-point phonons, permittivity and Born charges with their ground state (2 atoms, 6×6×6 k-mesh, 6×6×6 k-mesh for the field's response in a reduced basis): 18 s on 4 vCPUs (Intel Xeon)"}, {"method": "r²SCAN", "program": "VASP 6.6.1", "structure_from": "r²SCAN", "calculation": "the dielectric response", "notes": ["VASP calculated the response to a field from finite fields, and the vibrations at Γ from displacements in r²SCAN, for the crystal as our DFT code relaxed it."], "values": {"highest phonon at Γ with LO–TO splitting": 500, "LO phonon at Γ": 500}}, {"method": "r²SCAN", "program": "our DFT code", "structure_from": "r²SCAN", "calculation": "lattice dynamics at Γ", "values": {"highest phonon at Γ without LO–TO splitting": 439, "TO phonon at Γ": 439}, "vCPU_hours": 0.0033, "longest_run": "Our DFT code, r²SCAN DFPT Γ-point phonons with their ground state (2 atoms, 6×6×6 k-mesh): 3 s on 4 vCPUs (Intel Xeon)"}, {"method": "r²SCAN+D3", "program": "our DFT code", "structure_from": "r²SCAN+D3", "calculation": "the dielectric response", "values": {"highest phonon at Γ with LO–TO splitting": 507, "LO phonon at Γ": 507}, "vCPU_hours": 0.014, "longest_run": "Our DFT code, r²SCAN+D3 DFPT Γ-point phonons, permittivity and Born charges with their ground state (2 atoms, 6×6×6 k-mesh, 6×6×6 k-mesh for the field's response in a reduced basis): 13 s on 4 vCPUs (Intel Xeon)"}, {"method": "r²SCAN+D3", "program": "our DFT code", "structure_from": "r²SCAN+D3", "calculation": "lattice dynamics at Γ", "values": {"highest phonon at Γ without LO–TO splitting": 446, "TO phonon at Γ": 446}, "vCPU_hours": 0.0044, "longest_run": "Our DFT code, r²SCAN+D3 DFPT Γ-point phonons with their ground state (2 atoms, 6×6×6 k-mesh): 4 s on 4 vCPUs (Intel Xeon)"}, {"method": "r²SCAN+D4", "program": "our DFT code", "structure_from": "r²SCAN+D4", "calculation": "the dielectric response", "values": {"highest phonon at Γ with LO–TO splitting": 505, "LO phonon at Γ": 505}, "vCPU_hours": 0.014, "longest_run": "Our DFT code, r²SCAN DFPT permittivity and Born charges with their ground state (2 atoms, 6×6×6 k-mesh, 6×6×6 k-mesh for the field's response in a reduced basis): 10 s on 4 vCPUs (Intel Xeon)"}, {"method": "r²SCAN+D4", "program": "our DFT code", "structure_from": "r²SCAN+D4", "calculation": "lattice dynamics at Γ", "values": {"highest phonon at Γ without LO–TO splitting": 444, "TO phonon at Γ": 444}, "vCPU_hours": 0.0033, "longest_run": "Our DFT code, r²SCAN+D4 finite-difference Γ-point phonons with their ground state (2 atoms, 6×6×6 k-mesh): 3 s on 4 vCPUs (Intel Xeon)"}, {"method": "r²SCAN+rVV10", "program": "our DFT code", "structure_from": "r²SCAN+rVV10", "calculation": "the dielectric response", "values": {"highest phonon at Γ with LO–TO splitting": 503, "LO phonon at Γ": 503}, "vCPU_hours": 0.02, "longest_run": "Our DFT code, r²SCAN+rVV10 finite-difference Γ-point phonons with their ground state (2 atoms, 6×6×6 k-mesh): 10 s on 4 vCPUs (Intel Xeon)"}, {"method": "r²SCAN+rVV10", "program": "our DFT code", "structure_from": "r²SCAN+rVV10", "calculation": "lattice dynamics at Γ", "values": {"highest phonon at Γ without LO–TO splitting": 442, "TO phonon at Γ": 442}, "vCPU_hours": 0.011, "longest_run": "Our DFT code, r²SCAN+rVV10 finite-difference Γ-point phonons with their ground state (2 atoms, 6×6×6 k-mesh): 10 s on 4 vCPUs (Intel Xeon)"}, {"method": "r²SCAN-L", "program": "VASP 6.6.1", "structure_from": "r²SCAN-L", "calculation": "lattice dynamics at Γ", "values": {"highest phonon at Γ without LO–TO splitting": 437, "TO phonon at Γ": 437}}, {"method": "SCAN", "program": "VASP 6.6.1", "structure_from": "SCAN", "calculation": "lattice dynamics at Γ", "values": {"highest phonon at Γ without LO–TO splitting": 443, "TO phonon at Γ": 443}}], "hybrid functionals": [{"method": "B3LYP", "program": "our DFT code", "structure_from": "B3LYP", "calculation": "the dielectric response", "values": {"highest phonon at Γ with LO–TO splitting": 496, "LO phonon at Γ": 496}, "vCPU_hours": 0.37, "longest_run": "Our DFT code, B3LYP DFPT Γ-point phonons with their ground state (2 atoms, 6×6×6 k-mesh): 52 s on 16 vCPUs (Intel Xeon)"}, {"method": "B3LYP", "program": "our DFT code", "structure_from": "B3LYP", "calculation": "lattice dynamics at Γ", "values": {"highest phonon at Γ without LO–TO splitting": 432, "TO phonon at Γ": 432}, "vCPU_hours": 0.23, "longest_run": "Our DFT code, B3LYP DFPT Γ-point phonons with their ground state (2 atoms, 6×6×6 k-mesh): 52 s on 16 vCPUs (Intel Xeon)"}, {"method": "HSE06", "program": "our DFT code", "structure_from": "HSE06", "calculation": "the dielectric response", "values": {"highest phonon at Γ with LO–TO splitting": 505, "LO phonon at Γ": 505}, "vCPU_hours": 0.5, "longest_run": "Our DFT code, HSE06 DFPT permittivity and Born charges with their ground state (2 atoms, 4×4×4 k-mesh, 6×6×6 k-mesh for the field's response in a reduced basis, 3×3×3 k-mesh for the exact exchange in that response): 56 s on 16 vCPUs (Intel Xeon)"}, {"method": "HSE06", "program": "our DFT code", "structure_from": "HSE06", "calculation": "lattice dynamics at Γ", "values": {"highest phonon at Γ without LO–TO splitting": 443, "TO phonon at Γ": 443}, "vCPU_hours": 0.24, "longest_run": "Our DFT code, HSE06 DFPT Γ-point phonons with their ground state (2 atoms, 6×6×6 k-mesh): 55 s on 16 vCPUs (Intel Xeon)"}, {"method": "HSE06+D3", "program": "our DFT code", "structure_from": "HSE06+D3", "calculation": "the dielectric response", "values": {"highest phonon at Γ with LO–TO splitting": 521, "LO phonon at Γ": 521}, "vCPU_hours": 0.16, "longest_run": "Our DFT code, HSE06 DFPT permittivity and Born charges with their ground state (2 atoms, 4×4×4 k-mesh, 6×6×6 k-mesh for the field's response in a reduced basis, 4×4×4 k-mesh for the exact exchange in that response): 23 s on 16 vCPUs (Intel Xeon)"}, {"method": "HSE06+D3", "program": "our DFT code", "structure_from": "HSE06+D3", "calculation": "lattice dynamics at Γ", "values": {"highest phonon at Γ without LO–TO splitting": 460, "TO phonon at Γ": 460}, "vCPU_hours": 0.049, "longest_run": "Our DFT code, HSE06+D3 DFPT Γ-point phonons with their ground state (2 atoms, 6×6×6 k-mesh): 11 s on 16 vCPUs (Intel Xeon)"}, {"method": "HSEsol", "program": "our DFT code", "structure_from": "HSEsol", "calculation": "the dielectric response", "values": {"highest phonon at Γ with LO–TO splitting": 509, "LO phonon at Γ": 509}, "vCPU_hours": 0.13, "longest_run": "Our DFT code, HSEsol DFPT permittivity and Born charges with their ground state (2 atoms, 4×4×4 k-mesh, 6×6×6 k-mesh for the field's response in a reduced basis, 3×3×3 k-mesh for the exact exchange in that response): 14 s on 16 vCPUs (Intel Xeon)"}, {"method": "HSEsol", "program": "our DFT code", "structure_from": "HSEsol", "calculation": "lattice dynamics at Γ", "values": {"highest phonon at Γ without LO–TO splitting": 448, "TO phonon at Γ": 448}, "vCPU_hours": 0.058, "longest_run": "Our DFT code, HSEsol DFPT Γ-point phonons with their ground state (2 atoms, 6×6×6 k-mesh): 13 s on 16 vCPUs (Intel Xeon)"}, {"method": "PBE0", "program": "our DFT code", "structure_from": "PBE0", "calculation": "the dielectric response", "values": {"highest phonon at Γ with LO–TO splitting": 507, "LO phonon at Γ": 507}, "vCPU_hours": 0.13, "longest_run": "Our DFT code, PBE0 DFPT Γ-point phonons with their ground state (2 atoms, 6×6×6 k-mesh): 15 s on 16 vCPUs (Intel Xeon)"}, {"method": "PBE0", "program": "our DFT code", "structure_from": "PBE0", "calculation": "lattice dynamics at Γ", "values": {"highest phonon at Γ without LO–TO splitting": 444, "TO phonon at Γ": 444}, "vCPU_hours": 0.067, "longest_run": "Our DFT code, PBE0 DFPT Γ-point phonons with their ground state (2 atoms, 6×6×6 k-mesh): 15 s on 16 vCPUs (Intel Xeon)"}, {"method": "r²SCAN0", "program": "our DFT code", "structure_from": "r²SCAN0", "calculation": "the dielectric response", "values": {"highest phonon at Γ with LO–TO splitting": 515, "LO phonon at Γ": 515}, "vCPU_hours": 0.18, "longest_run": "Our DFT code, r²SCAN0 DFPT Γ-point phonons with their ground state (2 atoms, 6×6×6 k-mesh): 14 s on 16 vCPUs (Intel Xeon)"}, {"method": "r²SCAN0", "program": "our DFT code", "structure_from": "r²SCAN0", "calculation": "lattice dynamics at Γ", "values": {"highest phonon at Γ without LO–TO splitting": 449, "TO phonon at Γ": 449}, "vCPU_hours": 0.062, "longest_run": "Our DFT code, r²SCAN0 DFPT Γ-point phonons with their ground state (2 atoms, 6×6×6 k-mesh): 14 s on 16 vCPUs (Intel Xeon)"}, {"method": "r²SCANh", "program": "our DFT code", "structure_from": "r²SCANh", "calculation": "the dielectric response", "values": {"highest phonon at Γ with LO–TO splitting": 506, "LO phonon at Γ": 506}, "vCPU_hours": 0.13, "longest_run": "Our DFT code, r²SCANh DFPT Γ-point phonons with their ground state (2 atoms, 6×6×6 k-mesh): 10 s on 16 vCPUs (Intel Xeon)"}, {"method": "r²SCANh", "program": "our DFT code", "structure_from": "r²SCANh", "calculation": "lattice dynamics at Γ", "values": {"highest phonon at Γ without LO–TO splitting": 443, "TO phonon at Γ": 443}, "vCPU_hours": 0.044, "longest_run": "Our DFT code, r²SCANh DFPT Γ-point phonons with their ground state (2 atoms, 6×6×6 k-mesh): 10 s on 16 vCPUs (Intel Xeon)"}]}, "notes_on_the_results": {"notes_on_several_methods": [{"methods": ["LDA in our DFT code, on the structure from LDA", "BLYP in our DFT code, on the structure from BLYP", "PBE in our DFT code, on the structure from PBE", "PBEsol in our DFT code, on the structure from PBEsol", "revPBE in our DFT code, on the structure from revPBE", "RPBE in our DFT code, on the structure from RPBE", "PBE+D3 in our DFT code, on the structure from PBE+D3", "revPBE+D3 in our DFT code, on the structure from revPBE+D3", "r²SCAN in our DFT code, on the structure from r²SCAN", "r²SCAN+D3 in our DFT code, on the structure from r²SCAN+D3"], "note": "The k-mesh may be coarse for the vibrations. It wasn't refined further, since a small error in their forces would change the static permittivity by under 4%."}, {"methods": ["B3LYP in our DFT code, on the structure from B3LYP", "PBE0 in our DFT code, on the structure from PBE0", "r²SCAN0 in our DFT code, on the structure from r²SCAN0", "r²SCANh in our DFT code, on the structure from r²SCANh"], "note": "The field's k-mesh was a little too coarse. So the response is corrected by two thirds of the change that r²SCAN shows from that mesh to a converged one, since HSE06's electronic permittivity changed by about that share in our tests."}]}}